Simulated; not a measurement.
{"formula": "Cs3Pb2Cl9", "space_group": "P-3m1", "property": "relaxed structure and formation energy", "method": {"name": "r²SCAN+rVV10", "program": "dft"}, "notes": ["A learned potential took the relaxation's first steps, and DFT finished it. No distortion of lower symmetry was looked for, except any that an order of spins or orbitals brings, so the crystal may be unstable against one.", "The values with spin–orbit coupling rest on a further run, with no atom moved. All the others leave it out. In our tests on four compounds of Pb, formation energies lay 0.12 eV per atom below measured enthalpies on average without the coupling, and 0.03 below with it.", "The hull is built from a list of measured and predicted phases of these elements, in the same method. Most of those were relaxed by a learned potential and then loosely by DFT, which in a few left the potential's cell as it was.", "Without spin–orbit coupling, which lowers free atoms of Tl, Pb, Bi and Po, the cohesive energy is too high.", "A label such as Cs1 counts that element's sites, in the structure's order.", "The formation energy is relative to bcc Cs, fcc Pb and Cl₂ molecules.", "Our list of phases has no other structure of this formula, so none was compared."], "caution": "Some of these results are doubtful; see the notes after them.", "structure": {"cell": {"a": 7.466, "c": 9.241}, "sites": [["Cs", "1a", 0, 0, 0], ["Cs", "2d", "1/3", "2/3", 0.3444], ["Pb", "2d", "1/3", "2/3", 0.8142], ["Cl", "3e", 0.5, 0, 0], ["Cl", "6i", 0.1649, 0.8351, 0.6652]], "relaxed_in": "r²SCAN+rVV10", "before_relaxation": {"source": "a calculated one from the Alexandria database", "space_group": "P-3m1", "cell": {"a": 7.738, "c": 9.619}, "sites": [["Cs", "1a", 0, 0, 0], ["Cs", "2d", "1/3", "2/3", 0.3534], ["Pb", "2d", "1/3", "2/3", 0.8231], ["Cl", "3e", 0.5, 0, 0], ["Cl", "6i", 0.1704, 0.8296, 0.6745]]}}, "values": {"formation_energy_eV_per_atom": -1.705, "energy_above_hull_meV_per_atom": 36, "cohesive_energy_eV_per_atom": 3.16, "band_gap_eV": 0.0, "states_at_fermi_level_per_eV_per_atom": 0.04, "unenhanced_sommerfeld_coefficient_mJ_per_K2_per_mol_of_atoms": 0.11, "density_g_per_cm3": 4.21, "volume_Å3_per_atom": 31.87, "magnetic_order": "none", "formation_energy_with_spin_orbit_eV_per_atom": -1.671, "band_gap_with_spin_orbit_eV": 0.0, "states_at_fermi_level_with_spin_orbit_per_eV_per_atom": 0.04, "dimensions_of_bonding": 3, "is_polar": false, "nearest_neighbours_Å": {"Pb–Cl": 2.58, "Cs–Cl": 3.68}, "neighbours": {"Cs1": "12 Cl (6 at 3.73 and 6 at 3.76 Å) [CsCl₁₂ cuboctahedron]", "Cs2": "12 Cl (3 at 3.68, 6 at 3.73 and 3 at 3.84 Å) [CsCl₁₂ cuboctahedron]", "Pb": "6 Cl (3 at 2.58 and 3 at 2.76 Å) [PbCl₆ octahedron, angles 85 to 94°]", "Cl1": "2 Pb at 2.76 Å (180° apart) and 4 Cs (2 at 3.73 and 2 at 3.84 Å)", "Cl2": "1 Pb at 2.58 Å and 4 Cs (1 at 3.68, 2 at 3.73 and 1 at 3.76 Å)"}, "lowest_mixture_of_other_formulas": [{"formula": "Cs2PbCl6", "space_group": "Fm-3m", "share_of_atoms": 0.643, "formation_energy_eV_per_atom": -1.689, "structure_is_from": "the Materials Project"}, {"formula": "CsPb2Cl5", "space_group": "I4/mcm", "share_of_atoms": 0.245, "formation_energy_eV_per_atom": -1.71, "structure_is_from": "the Materials Project"}, {"formula": "Cs4PbCl6", "space_group": "R-3c", "share_of_atoms": 0.112, "formation_energy_eV_per_atom": -2.113, "structure_is_from": "the Materials Project"}], "energy_above_that_mixture_meV_per_atom": 36}, "notes_on_the_results": {"notes": ["The states at the Fermi level are averaged over about 0.1 eV. Its bands overlap so little that this average may be what gives it most of them, so they and the Sommerfeld coefficient are only rough.", "Through its 6 Cl, Pb shares corners with 3 Pb (Pb–Cl–Pb 180°). That count leaves out Cs.", "The relaxed crystal is itself among the listed phases, one from Alexandria.", "No moments survive from a start with parallel spins.", "It has no gap, as the valence and conduction bands overlap, by at least 0.05 eV.", "With spin–orbit coupling it has no gap, as the valence and conduction bands overlap by at least 0.03 eV. Without it there is none, as they overlap by at least 0.05 eV. The two overlaps come from different k-points, so a change in them needn't all be the coupling's.", "Its bands, in r²SCAN+rVV10, touch or overlap only slightly, and that functional can close a real gap."], "on_the_method": {"known_error": "On compounds with a large volume per atom in our tests, it missed measured formation enthalpies by 0.06 eV per atom and volumes by 1.7% on average. Its competing phases and elements may have used any of our builds. Put on one zero, their energies agreed within 0.13 meV per atom in nine of ten, but about one magnetic run in fifty ended in another state."}}, "run_times": {"relaxation_and_ground_state": ["The learned potential PET-MAD, first guess at the structure, which DFT may not use (14 atoms): 26 s on 4 vCPUs (Intel Xeon).", "r²SCAN+rVV10 single point, 4 runs (14 atoms): from 9 s (100 k-points) to 15 s (36 k-points, spin-polarised, light settings) on 4 vCPUs, summing to 45 s.", "r²SCAN+rVV10 relaxation (14 atoms, 100 k-points, 6 steps): 11 s on 16 vCPUs (Intel Xeon).", "r²SCAN+rVV10 single point with band energies, 3 runs (14 atoms, 72 k-points): from 11 s (bands at 19 k-points) to 34 s (bands at 39 k-points) on 16 vCPUs (Intel Xeon), summing to 66 s.", "r²SCAN+rVV10 single point with density of states (14 atoms, 4×4×4 k-mesh, 8×8×8 k-mesh for the density of states): 18 s on 16 vCPUs (Intel Xeon).", "r²SCAN+rVV10+SOC single point with density of states (14 atoms, 4×4×4 k-mesh, 8×8×8 k-mesh for the density of states): 45 s on 16 vCPUs (Intel Xeon).", "r²SCAN+rVV10+SOC single point with band energies (14 atoms, 4×4×4 k-mesh, bands at 10 k-points): 19 s on 16 vCPUs (Intel Xeon).", "Together these used 47 vCPU-minutes."]}}